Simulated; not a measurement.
{"formula": "NiPd3Zn12", "space_group": "P4/mmm", "property": "plasma frequency and Fermi velocity", "method": {"name": "r²SCAN", "program": "The DFT code and BoltzTraP2 26.3.1", "known_error": "In our tests on 28 metals, its plasma frequencies missed the measured ones by 13% in the median and were mostly too high, most of all in the magnets Fe and FeSn, at 1.7 and 2.6 times the measured."}, "notes": ["BoltzTraP2 interpolated the bands from 11025 irreducible k-points. The sums over the Fermi surface are at 300 K, without spin–orbit coupling. The plasma frequency is Drude's, unscreened. All electrons are taken to have one mean free path λ, which isn't calculated. Correlations that make electrons heavier are left out."], "values": {"plasma_frequency_eV": 8.15, "rms_fermi_velocity_1e5_m_per_s": 11.0, "resistivity_times_mean_free_path_1e-16_ohm_m2": 8.29, "lowest_plasma_frequency_eV": 7.96, "highest_plasma_frequency_eV": 8.25, "resistivity_times_mean_free_path_along_best_axis_1e-16_ohm_m2": 8.04, "resistivity_times_mean_free_path_along_worst_axis_1e-16_ohm_m2": 8.84}, "structure": {"cell": {"a": 3.794, "c": 15.053}, "sites": [["Ni", "1a", 0, 0, 0], ["Pd", "1b", 0, 0, 0.5], ["Pd", "2g", 0, 0, 0.2447], ["Zn", "1c", 0.5, 0.5, 0], ["Zn", "1d", 0.5, 0.5, 0.5], ["Zn", "2h", 0.5, 0.5, 0.2455], ["Zn", "4i", 0, 0.5, 0.1169], ["Zn", "4i", 0, 0.5, 0.3724]], "relaxed_in": "r²SCAN", "starting_structure": "a calculated one from the Alexandria database"}, "ground_state": {"method": "r²SCAN", "program": "dft", "energy_above_hull_meV_per_atom": 28, "magnetic_order": "none"}, "notes_on_the_results": {"notes": ["The plasma frequency is 8.25 eV in the ab plane and 7.96 along c, with a root mean square of 8.15. On their own k-mesh, these sums have 0.29 states per eV and atom at the Fermi level.", "The resistivity times λ is 8.04 × 10⁻¹⁶ Ω m² in the ab plane and 8.84 along c, with a harmonic mean of 8.29."]}, "run_times": {"this_property": ["r²SCAN single point with band energies, 25 runs (16 atoms, 256 k-points): from 13 s (bands at 45 k-points) to 91 s (bands at 1,225 k-points) on 16 vCPUs, summing to 18 min.", "BoltzTraP2, band interpolation and Boltzmann transport, 5 runs (16 atoms, 9 bands): from 17 s (45 irreducible k-points) to 36 s (1,586 irreducible k-points) on 4 vCPUs (Intel Xeon), summing to 1.9 min.", "BoltzTraP2, band interpolation and Boltzmann transport, 2 runs (16 atoms, 9 bands): 92 s (4,075 irreducible k-points) and 14 min (11,025 irreducible k-points) on 32 vCPUs.", "Together these used 13 vCPU-hours."]}}